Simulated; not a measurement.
{"formula": "CuGaTe2", "space_group": "I-42d", "property": "point defect", "of": {"defect": "Mg on Cu's site"}, "method": {"name": "r²SCAN+rVV10 supercell at one k-point, searched from several starting structures in PBEsol, corrected for its size, and set against HSE06's band edges", "program": "VASP 6.6.1, with our DFT code for the band edges and the permittivity, and pydefect 0.10.1 for the correction", "known_error": "Twenty donors' levels were 0.15 eV from measured ones on average, but the seven deeper than 0.1 eV were 0.4 off and the worst 1.4; formation energies were 0.5 eV off for Schottky and Frenkel pairs, nearly all in halides, and a like calculation of neutral oxygen vacancies was 0.8 eV off."}, "notes": ["Charges from +1 to −1 were calculated, in a supercell of 48 atoms whose images lie 11.2 Å apart. There, at one mean-value k-point, away from Γ, VASP relaxed seven defect structures with PBEsol, and then, with r²SCAN+rVV10, the best at each charge that the defect held. A relaxation stops, often at its first step in the second functional, once it is predicted to gain under 4 meV more in the first or 8 meV in the second, and that gain is counted. One that runs out of steps may have up to 50 meV left. The size correction (after Kumagai and Oba) uses a static permittivity of 13.0 to 13.7 by axis.", "Only the nearest neighbours are listed, so longer bonds may be left out.", "The remaining notes are on the crystal's structure and ground state.", "r²SCAN+rVV10 puts Cu's and Ag's filled d levels too high, so such a compound's gap is typically 0.6 to 1.1 eV too narrow, and can close.", "With spin–orbit coupling a gap in r²SCAN+rVV10 is usually too narrow, so it needn't be nearer the real one than the gap without."], "caution": "Some of these results are doubtful; see the notes after them.", "structure": {"cell": {"a": 5.998, "c": 11.964}, "sites": [["Cu", "4a", 0, 0, 0], ["Ga", "4b", 0, 0, 0.5], ["Te", "8d", 0.2383, 0.25, 0.125]], "relaxed_in": "r²SCAN+rVV10", "starting_structure": "a calculated one from the Materials Project"}, "values": {"stable_charges": null, "transition_levels": null, "formation_energy_with_fermi_level_at_valence_band_top_eV": null, "formation_energy_with_fermi_level_in_mid_gap_eV": null}, "ground_state": {"method": "r²SCAN+rVV10", "program": "our DFT code", "energy_above_hull_meV_per_atom": 0, "magnetic_order": "none"}, "notes_on_the_results": {"notes": ["The band edges are HSE06's, by our DFT code, 1.4 eV apart. Aligned by the mean electrostatic potential, HSE06's valence-band top lies 0.40 eV below r²SCAN+rVV10's, and its conduction-band bottom 0.21 eV above r²SCAN+rVV10's, whose gap is 0.78 eV with the supercell's settings. These values leave out spin–orbit coupling, which narrows the ground state's gap by 0.19 eV. Unless it is said below, a deep level stays put while those edges move, so its depth changes by that edge's shift.", "The defect's levels aren't settled, since at a charge of −1 the whole cell rearranged. Started from the same rearrangement, the perfect supercell gains nothing that matters in PBEsol, so the rearrangement is the defect's own, and reaches too far for this cell.", "The study goes on without counting those runs of the defect, so none of the numbers below is settled. That leaves no calculated state at a charge of −1, though one there may be stable. It may lie far lower, so any formation energy below may be far too high, and any charge beyond those that were calculated is a guess. As the Fermi level rises through the gap, the defect's charge goes from +1 to 0. (+1/0) is shallow: no deeper state of its electron was found, and a hydrogen-like model with a calculated band mass of 0.11 free-electron masses binds it by under 0.01 eV.", "At a charge of +1, it has 4 Te at 2.73 Å, where Cu had 4 Te at 2.55 Å.", "Formation energy, not settled: 0.81 eV with the Fermi level in mid-gap (0.12 eV at the valence-band top and 1.50 eV at the conduction-band bottom), under the conditions of growth that favour the defect most, with chemical potentials, counted from the elements at 0 K, of −1.63 eV for Mg and −0.02 eV for Cu, in equilibrium with solid GaTe from the Materials Project and solid MgTe from the Materials Project.", "At a charge of −1 at least one starting structure didn't settle, or rearranged the whole cell, and is left out.", "These further numbers aren't settled. A state at a charge of −1 isn't counted, since the whole cell rearranged. If it is counted, then by r²SCAN+rVV10's own states, at +1 and −1, (+1/−1) lies 0.09 eV below the conduction-band bottom.", "The remaining notes are on the crystal's structure and ground state.", "Learned potentials relaxed some other structures of this formula and put them higher, and DFT didn't calculate them, so one may still be lower."]}, "run_times": {"this_property": ["Our DFT code, r²SCAN single point, 2 runs (8 atoms): 7 s (75 k-points) and 12 s (200 k-points) on 4 vCPUs (AMD EPYC).", "Our DFT code, r²SCAN single point with band energies, 3 runs (8 atoms): from 9 s (147 k-points, bands at 3 k-points) to 21 s (147 k-points, bands at 70 k-points) on 4 vCPUs (AMD EPYC), summing to 39 s.", "Our DFT code, HSE06 single point with band energies (8 atoms, 75 k-points, bands at 2 k-points): 49 s on 16 vCPUs (AMD EPYC).", "Our DFT code, r²SCAN DFPT Γ-point phonons, permittivity and Born charges with their ground state (8 atoms, 147 k-points, further k-points of its own for the field's response): 54 s on 16 vCPUs (AMD EPYC).", "pydefect, finite-size charge corrections, 8 runs: 2 to 4 s each on 4 vCPUs, summing to 21 s.", "Its runs, timed or not, include those on the perfect crystal, and any on an element, but not those behind its hull of competing phases."]}}